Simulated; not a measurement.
{"subject": "Diffusion of Al in place of Hf, with one Hf vacancy, at charge -5, along the (-111) twin boundary of HfO2 (monoclinic)", "series": ["Vacancies, alone or with a guest, diffusing along the (-111) twin boundary of HfO2 (monoclinic), in which the moving element or its charge changes", "Diffusion of Al in place of Hf, with one Hf vacancy, at charge -5, along grain boundaries of HfO2 (monoclinic), in which the boundary changes"], "method": "Plane-wave PAW r²SCAN, at a cutoff of 540 eV, with no spin–orbit coupling, zero-point energy, tunnelling or entropy. The periodic cell has 360 sites and one defect, 11.9 Å from its images. Its size is fixed, as are the atoms at its second boundary, 17.0 Å away on one side and 14.4 Å on the other side. The perfect crystal's cell has 240 sites, and meshes that are about as dense. A learned potential proposed the defect's forms and the hops between them, some of several atoms at once, within about 4.5 Å of the boundary. An optimiser of ours then relaxed on r²SCAN's forces the forms that might be lowest, and the forms and saddles of the lowest routes, aiming at 0.03 eV/Å, on 2 k-points and with a Gaussian smearing of 0.01 eV. Those runs had no spin. For some lesser hop it found only a path that stays under the route's top, and no saddle. Hops in which atoms pass from site to site in a ring round the cell were left out. Each relaxed hop was traced from end to end, in steps that move no atom by more than about 0.7 Å, so a short one may have no points but its ends and its top. No frequencies were calculated. Each energy is a single point on 2 k-points, with a search for lower electronic states, extrapolated from a smearing of 0.01 eV. In the hybrids that search is the program's lighter one. The other methods are such single points on r²SCAN's deciding structures, on 2 k-points, scaled to their own volume of HfO2: HSE06 (510 eV, lengths × 1), DD-PBE0 (510 eV, lengths × 1.001) and PBEsol (510 eV, lengths × 0.9974). Lengths, charges and moments are r²SCAN's. DD-PBE0 is a dielectric-dependent hybrid, whose share of exact exchange, 0.22, is one over r²SCAN's electronic permittivity of the host. The cell's charge is fixed, on a uniform background, with no correction for its images. Levels are means over the k-points, counted from the perfect crystal's valence edge. One with little share near the defect is the host's. The cell's charge bends the bands, and so shifts them by tenths of an eV or more. A route is a chain of hops that carries Al on without end, at least partly along the named direction, and its migration barrier is its highest point over that defect's lowest form. A guest and its vacancy or extra atom travel together, within about half the cell's width, so routes on which they part are left out. The perfect crystal's search was also given the hops of a route that a separate search of ours had found. Of the host's atoms only Hf was sent from site to site, so forms and routes with antisites weren't sought, though any that turned up count. They could raise or lower the barrier. Each migration barrier counts from the lowest state in its own cell, so where the boundary binds the mover it can have a higher one than the crystal and still carry more.", "known_errors": "In random cases with a gap, a second search, twice as hard and on another potential, changed the easiest direction's value by 0.14 eV on average (10% of the mean value), and by over 0.1 eV in 2 of 12, and the other direction's by 0.05 eV on average (3% of the mean value), and by over 0.1 eV in 1 of 10. In tests, mostly of metals' grain boundaries, a new search in a cell of about twice the area changed the easiest direction's value by 0.15 eV on average (8% of the mean value), and by over 0.1 eV in 7 of 12, and the other direction's by 0.13 eV on average (6% of the mean value), and by over 0.1 eV in 3 of 11. One ordered boundary or interface at 0 K isn't a real one, which is more disordered and has many routes.", "lab_check": "This sort missed its lab check, of migration barriers in oxides. The mean error of r²SCAN was 2.69 eV for 6 measured activation energies, none in HfO₂ (75% of their size, with all of ours too low). Differences between movers in one oxide were off by 2.33 eV, or 166% of their measured size. A measured one can include the cost of forming the defect, which a migration barrier doesn't.", "clean_boundary": {"method": "r²SCAN", "crystal": "monoclinic", "disorientation_deg": 105.09, "energy_J_m2": 0.937, "excess_volume_A": -0.03, "work_of_separation_J_m2": 1.58, "roomiest_hole_radius_A": 2.1, "roomiest_hole_radius_in_the_bulk_A": 2.03, "repeat_in_coincidence_cells": 1, "found_by": "A search of 1,698 trials on interatomic potentials, ranked by the learned PET-MAD, varied the grains' slide, the boundary's number of atoms and its repeat, at the crystal's composition. r²SCAN relaxed the lowest candidates, and this is the lowest of those that ended soundly, or the simplest that ties with it.", "electron's_potential_in_the_upper_grain_over_the_lower_eV": 0.12}, "gap_of_the_perfect_crystal_eV": {"r²SCAN": 4.59, "HSE06": 5.68, "DD-PBE0": 6.15, "PBEsol": 4.0}, "doubts": ["Some of these results are doubtful; see the notes after them."], "in_the_perfect_crystal": [{"defect": "Al in place of Hf, with one Hf vacancy", "searched": {"PET-MAD": {"starts": 73, "forms": 76, "paths": 126}, "r²SCAN": {"forms": 33, "paths": 18, "further_tops_looked_at": 3}}, "forms": [{"form": "A", "Al": {"neighbours_A": {"O": [1.81, 1.86, 1.86, 1.88, 1.94]}, "next_atom_beyond_those_A": 2.97, "Voronoi_volume_A3": 8.4, "from_the_nearest_Hf_site_A": 1.86, "Bader_charge_e": 2.59}, "emptiest_Hf_site_before_it_was_emptied": {"neighbours_A": {"O": [2.04, 2.05, 2.14, 2.14, 2.16, 2.24, 2.25]}, "next_atom_beyond_those_A": 3.31, "Voronoi_volume_A3": 9.2}, "nearest_atom_to_that_site_now_A": 2.14, "Al_to_that_A": 2.73, "levels": {"r²SCAN": {"highest_filled": {"eV": 0.14, "share_near_the_defect": 0.41}, "lowest_empty": {"eV": 4.65, "share_near_the_defect": 0.02}}, "HSE06": {"highest_filled": {"eV": 0.14, "share_near_the_defect": 0.39}, "lowest_empty": {"eV": 5.75, "share_near_the_defect": 0.02}}}, "over_the_lowest_form_eV": {"r²SCAN": 0.0}}, {"form": "B", "Al": {"neighbours_A": {"O": [1.68, 1.69, 1.8, 1.89]}, "next_atom_beyond_those_A": 2.89, "Voronoi_volume_A3": 9.5, "from_the_nearest_Hf_site_A": 1.84, "Bader_charge_e": 2.58}, "emptiest_Hf_site_before_it_was_emptied": {"neighbours_A": {"O": [2.04, 2.05, 2.14, 2.14, 2.16, 2.24, 2.25]}, "next_atom_beyond_those_A": 3.31, "Voronoi_volume_A3": 9.2}, "nearest_atom_to_that_site_now_A": 1.88, "Al_to_that_A": 1.88, "levels": {"r²SCAN": {"highest_filled": {"eV": 0.29, "share_near_the_defect": 0.62}, "lowest_empty": {"eV": 4.64, "share_near_the_defect": 0.01}}}, "over_the_lowest_form_eV": {"r²SCAN": 0.08}}, {"form": "C", "Al": {"neighbours_A": {"O": [1.77, 1.84, 1.94, 2.0, 2.1, 2.24]}, "next_atom_beyond_those_A": 2.99, "Voronoi_volume_A3": 7.9, "from_the_nearest_Hf_site_A": 0.34, "Bader_charge_e": 2.59}, "emptiest_Hf_site_before_it_was_emptied": {"neighbours_A": {"O": [2.04, 2.05, 2.14, 2.14, 2.16, 2.24, 2.25]}, "next_atom_beyond_those_A": 3.31, "Voronoi_volume_A3": 9.2}, "nearest_atom_to_that_site_now_A": 2.14, "Al_to_that_A": 3.99, "levels": {"r²SCAN": {"highest_filled": {"eV": 0.86, "share_near_the_defect": 0.89}, "lowest_empty": {"eV": 4.63, "share_near_the_defect": 0.01}}}, "over_the_lowest_form_eV": {"r²SCAN": 0.23}}, {"form": "D", "Al": {"neighbours_A": {"O": [1.76, 1.87, 1.89, 1.91, 2.25]}, "next_atom_beyond_those_A": 2.72, "Voronoi_volume_A3": 8.5, "from_the_nearest_Hf_site_A": 0.53, "Bader_charge_e": 2.59}, "emptiest_Hf_site_before_it_was_emptied": {"neighbours_A": {"O": [2.04, 2.05, 2.14, 2.14, 2.16, 2.24, 2.25]}, "next_atom_beyond_those_A": 3.31, "Voronoi_volume_A3": 9.2}, "nearest_atom_to_that_site_now_A": 2.11, "Al_to_that_A": 2.99, "levels": {"r²SCAN": {"highest_filled": {"eV": 0.42, "share_near_the_defect": 0.77}, "lowest_empty": {"eV": 4.64, "share_near_the_defect": 0.01}}}, "over_the_lowest_form_eV": {"r²SCAN": 0.57}}, {"form": "E", "Al": {"neighbours_A": {"O": [1.76, 1.91, 1.93, 1.94, 1.97]}, "next_atom_beyond_those_A": 3.01, "Voronoi_volume_A3": 8.8, "from_the_nearest_Hf_site_A": 1.28, "Bader_charge_e": 2.59}, "emptiest_Hf_site_before_it_was_emptied": {"neighbours_A": {"O": [2.04, 2.05, 2.14, 2.14, 2.16, 2.24, 2.25]}, "next_atom_beyond_those_A": 3.31, "Voronoi_volume_A3": 9.2}, "nearest_atom_to_that_site_now_A": 2.16, "Al_to_that_A": 2.51, "levels": {"r²SCAN": {"highest_filled": {"eV": 0.49, "share_near_the_defect": 0.74}, "lowest_empty": {"eV": 4.63, "share_near_the_defect": 0.01}}}, "over_the_lowest_form_eV": {"r²SCAN": 0.57}}, {"form": "F", "Al": {"neighbours_A": {"O": [1.79, 1.89, 1.89, 2.04, 2.13]}, "next_atom_beyond_those_A": 2.54, "Voronoi_volume_A3": 8.6, "from_the_nearest_Hf_site_A": 0.29, "Bader_charge_e": 2.59}, "emptiest_Hf_site_before_it_was_emptied": {"neighbours_A": {"O": [2.04, 2.05, 2.14, 2.14, 2.16, 2.24, 2.25]}, "next_atom_beyond_those_A": 3.31, "Voronoi_volume_A3": 9.2}, "nearest_atom_to_that_site_now_A": 2.12, "Al_to_that_A": 3.38, "levels": {"r²SCAN": {"highest_filled": {"eV": 0.55, "share_near_the_defect": 0.87}, "lowest_empty": {"eV": 4.64, "share_near_the_defect": 0.01}}}, "over_the_lowest_form_eV": {"r²SCAN": 0.88}}], "main_hops": [{"hop": 1, "between_forms": ["E", "D"], "atoms_that_move_A": [["Al", 2.12]], "Al_at_the_top": {"neighbours_A": {"O": [1.67, 1.73, 1.74]}, "next_atom_beyond_those_A": 2.75, "Voronoi_volume_A3": 10.8, "Bader_charge_e": 2.55}, "levels": {"r²SCAN": {"highest_filled": {"eV": 0.27, "share_near_the_defect": 0.37}, "lowest_empty": {"eV": 4.64, "share_near_the_defect": 0.01}}}, "top_over_its_two_ends_eV": {"r²SCAN": [0.8, 0.8]}, "top_over_the_lowest_form_eV": {"r²SCAN": 1.37}}, {"hop": 2, "between_forms": ["F", "C"], "atoms_that_move_A": [["Hf", 2.62]], "Hf_at_the_top": {"neighbours_A": {"O": [1.88, 1.93, 2.02]}, "next_atom_beyond_those_A": 2.37, "Voronoi_volume_A3": 11.6, "Bader_charge_e": 2.67}, "levels": {"r²SCAN": {"highest_filled": {"eV": 0.69, "share_near_the_defect": 0.83}, "lowest_empty": {"eV": 4.64, "share_near_the_defect": 0.02}}, "HSE06": {"highest_filled": {"eV": 0.71, "share_near_the_defect": 0.83}, "lowest_empty": {"eV": 5.74, "share_near_the_defect": 0.02}}}, "top_over_its_two_ends_eV": {"r²SCAN": [1.25, 1.9]}, "top_over_the_lowest_form_eV": {"r²SCAN": 2.13}}], "lowest_route_in_any_direction": {"hops_in_a_repeat": 12, "repeat_A": 5.29, "highest_hop": 2, "migration_barrier_eV": {"r²SCAN": 2.13, "HSE06": 2.24, "DD-PBE0": 2.21, "PBEsol": 2.1}}}], "at_the_boundary": [{"defect": "Al in place of Hf, with one Hf vacancy", "searched": {"PET-MAD": {"starts": 292, "forms": 412, "paths": 327}, "r²SCAN": {"forms": 64, "paths": 29, "further_tops_looked_at": 19}}, "forms": [{"form": "A", "Al": {"height_A": 1.86, "neighbours_A": {"O": [1.71, 1.73, 1.77, 1.87]}, "next_atom_beyond_those_A": 2.83, "Voronoi_volume_A3": 10.4, "from_the_nearest_Hf_site_A": 1.99, "Bader_charge_e": 2.57}, "emptiest_Hf_site_before_it_was_emptied": {"height_A": 0.8, "neighbours_A": {"O": [2.08, 2.08, 2.12, 2.16, 2.18, 2.2, 2.3]}, "next_atom_beyond_those_A": 3.34, "Voronoi_volume_A3": 9.4}, "nearest_atom_to_that_site_now_A": 2.0, "Al_to_that_A": 2.0, "host_atoms_well_off_their_sites": 1, "levels": {"r²SCAN": {"highest_filled": {"eV": 0.92, "share_near_the_defect": 0.02}, "lowest_empty": {"eV": 4.23, "share_near_the_defect": 0.0}}, "HSE06": {"highest_filled": {"eV": 1.02, "share_near_the_defect": 0.02}, "lowest_empty": {"eV": 5.3, "share_near_the_defect": 0.0}}}, "over_the_lowest_form_eV": {"r²SCAN": 0.0}}, {"form": "B", "Al": {"height_A": 2.1, "neighbours_A": {"O": [1.82, 1.87, 1.92, 1.93, 1.96]}, "next_atom_beyond_those_A": 2.98, "Voronoi_volume_A3": 8.7, "from_the_nearest_Hf_site_A": 0.39, "Bader_charge_e": 2.58}, "emptiest_Hf_site_before_it_was_emptied": {"height_A": 2.45, "neighbours_A": {"O": [2.03, 2.07, 2.09, 2.11, 2.15, 2.2]}, "next_atom_beyond_those_A": 2.75, "Voronoi_volume_A3": 9.8}, "nearest_atom_to_that_site_now_A": 2.15, "Al_to_that_A": 4.21, "host_atoms_well_off_their_sites": 1, "levels": {"r²SCAN": {"highest_filled": {"eV": 0.91, "share_near_the_defect": 0.54}, "lowest_empty": {"eV": 4.25, "share_near_the_defect": 0.0}}, "HSE06": {"highest_filled": {"eV": 0.97, "share_near_the_defect": 0.54}, "lowest_empty": {"eV": 5.32, "share_near_the_defect": 0.0}}}, "over_the_lowest_form_eV": {"r²SCAN": 0.02}}, {"form": "C", "Al": {"height_A": 0.63, "neighbours_A": {"O": [1.77, 1.78, 1.79, 1.81]}, "next_atom_beyond_those_A": 2.65, "Voronoi_volume_A3": 9.3, "from_the_nearest_Hf_site_A": 0.64, "Bader_charge_e": 2.58}, "emptiest_Hf_site_before_it_was_emptied": {"height_A": 0.63, "neighbours_A": {"O": [2.02, 2.08, 2.12, 2.17, 2.18, 2.24, 2.26]}, "next_atom_beyond_those_A": 3.33, "Voronoi_volume_A3": 9.5}, "nearest_atom_to_that_site_now_A": 2.05, "Al_to_that_A": 3.71, "host_atoms_well_off_their_sites": 2, "levels": {"r²SCAN": {"highest_filled": {"eV": 1.09, "share_near_the_defect": 0.69}, "lowest_empty": {"eV": 4.22, "share_near_the_defect": 0.0}}}, "over_the_lowest_form_eV": {"r²SCAN": 2.03}}, {"form": "D", "Al": {"height_A": 1.51, "neighbours_A": {"O": [1.72, 1.75, 1.78, 1.82]}, "next_atom_beyond_those_A": 2.61, "Voronoi_volume_A3": 9.2, "from_the_nearest_Hf_site_A": 1.18, "Bader_charge_e": 2.58}, "emptiest_Hf_site_before_it_was_emptied": {"height_A": 1.29, "neighbours_A": {"O": [1.99, 2.08, 2.09, 2.18, 2.18, 2.22, 2.25]}, "next_atom_beyond_those_A": 3.33, "Voronoi_volume_A3": 9.2}, "nearest_atom_to_that_site_now_A": 2.11, "Al_to_that_A": 3.19, "host_atoms_well_off_their_sites": 2, "levels": {"r²SCAN": {"highest_filled": {"eV": 0.94, "share_near_the_defect": 0.58}, "lowest_empty": {"eV": 4.2, "share_near_the_defect": 0.0}}}, "over_the_lowest_form_eV": {"r²SCAN": 2.59}}, {"form": "E", "Al": {"height_A": 0.62, "neighbours_A": {"O": [1.74, 1.78, 1.8, 1.84]}, "next_atom_beyond_those_A": 2.72, "Voronoi_volume_A3": 9.4, "from_the_nearest_Hf_site_A": 0.66, "Bader_charge_e": 2.57}, "emptiest_Hf_site_before_it_was_emptied": {"height_A": 1.29, "neighbours_A": {"O": [1.99, 2.08, 2.09, 2.18, 2.18, 2.22, 2.25]}, "next_atom_beyond_those_A": 3.33, "Voronoi_volume_A3": 9.2}, "nearest_atom_to_that_site_now_A": 2.02, "Al_to_that_A": 3.58, "host_atoms_well_off_their_sites": 2, "levels": {"r²SCAN": {"highest_filled": {"eV": 0.98, "share_near_the_defect": 0.57}, "lowest_empty": {"eV": 4.22, "share_near_the_defect": 0.0}}}, "over_the_lowest_form_eV": {"r²SCAN": 2.61}}, {"form": "F", "Al": {"height_A": 1.35, "neighbours_A": {"O": [1.85, 1.87, 1.89, 1.92, 1.92]}, "next_atom_beyond_those_A": 2.69, "Voronoi_volume_A3": 8.5, "from_the_nearest_Hf_site_A": 0.4, "Bader_charge_e": 2.59}, "emptiest_Hf_site_before_it_was_emptied": {"height_A": 1.29, "neighbours_A": {"O": [1.99, 2.08, 2.09, 2.18, 2.18, 2.22, 2.25]}, "next_atom_beyond_those_A": 3.33, "Voronoi_volume_A3": 9.2}, "nearest_atom_to_that_site_now_A": 1.89, "Al_to_that_A": 3.99, "host_atoms_well_off_their_sites": 3, "levels": {"r²SCAN": {"highest_filled": {"eV": 1.02, "share_near_the_defect": 0.16}, "lowest_empty": {"eV": 4.21, "share_near_the_defect": 0.0}}}, "over_the_lowest_form_eV": {"r²SCAN": 3.51}}], "main_hops": [{"hop": 1, "between_forms": ["E", "D"], "atoms_that_move_A": [["Al", 1.28]], "Al_at_the_top": {"height_A": 1.08, "neighbours_A": {"O": [1.74, 1.83, 1.94, 1.96]}, "next_atom_beyond_those_A": 2.41, "Voronoi_volume_A3": 9.6, "Bader_charge_e": 2.58}, "levels": {"r²SCAN": {"highest_filled": {"eV": 1.28, "share_near_the_defect": 0.06}, "lowest_empty": {"eV": 4.22, "share_near_the_defect": 0.0}}}, "top_over_its_two_ends_eV": {"r²SCAN": [0.5, 0.53]}, "top_over_the_lowest_form_eV": {"r²SCAN": 3.12}}, {"hop": 2, "between_forms": ["F", "C"], "atoms_that_move_A": [["Hf", 1.81], ["Al", 0.87]], "Al_at_the_top": {"height_A": 1.35, "neighbours_A": {"O": [1.82, 1.87, 1.91, 1.91, 1.92]}, "next_atom_beyond_those_A": 2.76, "Voronoi_volume_A3": 8.4, "Bader_charge_e": 2.59}, "levels": {"r²SCAN": {"highest_filled": {"eV": 0.98, "share_near_the_defect": 0.5}, "lowest_empty": {"eV": 4.21, "share_near_the_defect": 0.0}}, "HSE06": {"highest_filled": {"eV": 1.06, "share_near_the_defect": 0.51}, "lowest_empty": {"eV": 5.29, "share_near_the_defect": 0.0}}}, "top_over_its_two_ends_eV": {"r²SCAN": [0.28, 1.76]}, "top_over_the_lowest_form_eV": {"r²SCAN": 3.79}}], "lowest_route_along_[101]": {"hops_in_a_repeat": 31, "repeat_A": {"[101]": 3.5, "normal to [101]": 6.53}, "highest_hop": 2, "migration_barrier_eV": {"r²SCAN": 3.79, "HSE06": 3.97, "DD-PBE0": 3.94, "PBEsol": 3.56}}, "lowest_route_along_the_normal_to_[101]": {"hops_in_a_repeat": 31, "repeat_A": {"[101]": 3.5, "normal to [101]": 6.53}, "highest_hop": 2, "migration_barrier_eV": {"r²SCAN": 3.79, "HSE06": 3.97, "DD-PBE0": 3.94, "PBEsol": 3.56}}}], "result": {"in the perfect crystal": {"migration_barrier_eV": {"r²SCAN": 2.13, "HSE06": 2.24, "DD-PBE0": 2.21, "PBEsol": 2.1}}, "along [101]": {"migration_barrier_eV": {"r²SCAN": 3.79, "HSE06": 3.97, "DD-PBE0": 3.94, "PBEsol": 3.56}}, "along the normal to [101]": {"migration_barrier_eV": {"r²SCAN": 3.79, "HSE06": 3.97, "DD-PBE0": 3.94, "PBEsol": 3.56}}, "easiest_direction_less_the_perfect_crystal_eV": {"r²SCAN": 1.66, "HSE06": 1.73, "DD-PBE0": 1.72, "PBEsol": 1.45}, "agreement": "The methods agree on the sign. In r²SCAN, HSE06, DD-PBE0 and PBEsol the migration barrier is higher along the boundary. They span 0.28 eV, or 16% of the largest. A charged cell gives no segregation energy, so this doesn't say whether the boundary carries more or less than the crystal. A barrier can be higher only because the defect is bound.", "log10_rates": {"about": "The common logarithm of (kT/h) exp(−E/kT), per second, with that migration barrier as E. The prefactor is assumed, and entropies and correlation are left out, so it may be off by a few powers of ten. It's for a defect that is already there.", "at_400_C": {"easiest direction": {"r²SCAN": -15.2, "HSE06": -16.6, "DD-PBE0": -16.4, "PBEsol": -13.5, "spread": 3.1}, "perfect crystal": {"r²SCAN": -2.8, "HSE06": -3.6, "DD-PBE0": -3.4, "PBEsol": -2.6, "spread": 1.0}}, "at_1000_C": {"easiest direction": {"r²SCAN": -1.6, "HSE06": -2.3, "DD-PBE0": -2.2, "PBEsol": -0.7, "spread": 1.6}, "perfect crystal": {"r²SCAN": 5.0, "HSE06": 4.6, "DD-PBE0": 4.7, "PBEsol": 5.1, "spread": 0.5}}}}, "structures": {"of": "Al in place of Hf, with one Hf vacancy, at the boundary, relaxed in r²SCAN", "cell_A": [[10.2331, -6.5272, 0.0], [9.9524, 6.5272, 0.0], [3.0351, 1.2752, 31.4417]], "boundary_at_z_A": 15.72, "symbols": "O O O O O O O O O O O O O O O O O O O O O O O O O O O O O O O O O Hf Hf Hf Hf Hf Hf Hf Hf Hf Hf Hf Hf Hf Hf Hf O O O O O O O O O O O O O O O O O O O O O O O O O O O O O O O O O O O O O O O O O O O O O O O O O O O O O O O O O O O O O O O O O O O O O O O O O O O O O O O O O O O O O O O O O O O O O O O O O O O O O O O O O O O O O O O O O O O O O O O O O O O O O O O O O O O O O O O O O O O O O O O O O O O O O O O O O O O O O O O O O O O O O O O O O O O O O O O O O O O O O O O O O O O O O O O O O O O O O O O O O O O O O O O Hf Hf Hf Hf Hf Hf Hf Hf Hf Hf Hf Hf Hf Hf Hf Hf Hf Hf Hf Hf Hf Hf Hf Hf Hf Hf Hf Hf Hf Hf Hf Hf Hf Hf Hf Hf Hf Hf Hf Hf Hf Hf Hf Hf Hf Hf Hf Hf Hf Hf Hf Hf Hf Hf Hf Hf Hf Hf Hf Hf Hf Hf Hf Hf Hf Hf Hf Hf Hf Hf Hf Hf Hf Hf Hf Hf Hf Hf Hf Hf Hf Hf Hf Hf Hf Hf Hf Hf Hf Hf Hf Hf Hf Hf Hf Hf Hf Hf Hf Hf Hf Hf Hf Al", "lowest_form_A": [[1.64, 0.7, 0.04], [6.51, 3.79, 0.26], [9.49, 5.94, 0.46], [11.15, 6.3, 28.29], [6.61, 3.23, 28.53], [6.54, 7.48, 28.91], [9.45, 7.44, 29.64], [9.53, 3.21, 29.77], [4.9, 4.57, 30.09], [7.65, 5.57, 30.31], [7.56, 2.6, 31.12], [8.37, 0.7, 0.04], [13.23, 3.79, 0.26], [16.22, 5.94, 0.46], [17.88, 6.3, 28.29], [13.34, 3.23, 28.53], [13.27, 7.48, 28.91], [16.18, 7.44, 29.64], [16.26, 3.21, 29.77], [11.63, 4.57, 30.09], [14.38, 5.57, 30.31], [14.29, 2.6, 31.12], [15.1, 0.7, 0.04], [19.96, 3.79, 0.26], [22.94, 5.94, 0.46], [24.6, 6.3, 28.29], [20.07, 3.23, 28.53], [20.0, 7.48, 28.91], [22.9, 7.44, 29.64], [22.98, 3.21, 29.77], [18.35, 4.57, 30.09], [21.11, 5.57, 30.31], [21.02, 2.6, 31.12], [6.44, 1.58, 0.52], [6.33, 5.41, 28.83], [8.05, 1.82, 29.11], [4.75, 2.41, 29.32], [9.6, 5.37, 29.49], [13.17, 1.58, 0.52], [13.06, 5.41, 28.83], [14.78, 1.82, 29.11], [11.48, 2.41, 29.32], [16.33, 5.37, 29.49], [19.9, 1.58, 0.52], [19.79, 5.41, 28.83], [21.51, 1.82, 29.11], [18.21, 2.41, 29.32], [23.06, 5.37, 29.49], [3.48, 3.58, 1.22], [6.7, 5.9, 1.57], [8.01, 2.43, 1.82], [5.22, 1.62, 2.14], [4.49, 5.58, 2.78], [8.44, 4.74, 3.16], [3.02, 1.32, 3.41], [6.26, 3.62, 3.81], [6.92, 1.17, 4.3], [3.46, 3.48, 4.7], [7.97, 6.56, 4.88], [5.14, 5.78, 5.28], [8.0, 3.16, 5.95], [5.2, 2.32, 6.31], [9.7, 5.44, 6.54], [3.02, 1.21, 6.95], [6.9, 5.29, 7.39], [6.94, 1.07, 7.85], [4.72, 4.16, 8.03], [8.64, 3.36, 8.42], [4.75, 0.74, 9.09], [5.19, 6.44, 9.45], [6.46, 3.04, 9.68], [9.72, 5.33, 10.06], [3.65, 2.88, 10.54], [6.92, 5.2, 10.98], [8.22, 1.73, 11.17], [5.39, 0.96, 11.57], [4.7, 4.93, 12.21], [8.69, 4.03, 12.57], [3.22, 0.61, 12.83], [6.48, 2.94, 13.09], [7.13, 0.52, 13.73], [3.53, 2.76, 14.06], [8.22, 5.86, 14.22], [5.37, 5.05, 14.68], [5.43, 2.31, 15.48], [8.18, 2.54, 15.4], [10.03, 4.59, 16.15], [5.84, 7.42, 15.35], [9.57, 7.22, 17.81], [6.41, 4.64, 17.26], [8.65, 1.62, 17.63], [4.69, 2.54, 17.93], [8.73, 4.77, 18.63], [4.71, 5.7, 18.91], [6.88, 2.64, 19.17], [6.9, 6.84, 19.5], [2.94, 2.76, 20.13], [9.64, 6.97, 20.5], [5.16, 3.89, 20.66], [7.92, 4.72, 21.08], [11.81, 7.27, 21.68], [4.67, 1.56, 22.07], [10.12, 5.0, 22.4], [6.85, 2.69, 22.7], [6.18, 5.13, 23.23], [9.64, 2.82, 23.6], [8.36, 6.27, 23.81], [11.16, 7.15, 24.18], [5.08, 3.11, 24.84], [7.9, 3.93, 25.22], [6.62, 7.4, 25.44], [10.09, 5.08, 25.77], [9.4, 7.51, 26.36], [6.16, 5.22, 26.68], [8.35, 2.13, 26.98], [4.41, 2.98, 27.36], [8.37, 5.28, 27.9], [10.2, 3.58, 1.22], [13.42, 5.9, 1.57], [14.73, 2.43, 1.82], [11.95, 1.62, 2.14], [11.21, 5.58, 2.78], [15.17, 4.74, 3.16], [9.75, 1.32, 3.41], [12.99, 3.62, 3.81], [13.65, 1.17, 4.3], [10.19, 3.48, 4.7], [14.69, 6.56, 4.88], [11.87, 5.78, 5.28], [14.72, 3.16, 5.96], [11.93, 2.32, 6.32], [16.43, 5.45, 6.54], [9.75, 1.21, 6.94], [13.62, 5.29, 7.39], [13.68, 1.07, 7.84], [11.45, 4.16, 8.03], [15.36, 3.36, 8.44], [11.48, 0.74, 9.09], [11.91, 6.46, 9.46], [13.18, 3.02, 9.69], [16.46, 5.33, 10.1], [10.39, 2.87, 10.53], [13.64, 5.19, 10.96], [14.94, 1.73, 11.21], [12.14, 0.91, 11.58], [11.42, 4.89, 12.23], [15.42, 4.02, 12.58], [9.97, 0.63, 12.83], [13.24, 2.88, 13.14], [13.84, 0.48, 13.84], [10.31, 2.78, 14.11], [15.01, 5.81, 14.33], [12.14, 5.04, 14.64], [12.13, 2.12, 15.55], [14.82, 3.19, 15.53], [16.87, 4.64, 16.05], [13.64, 7.0, 16.14], [16.48, 6.93, 16.91], [13.29, 4.5, 17.32], [15.47, 1.61, 17.62], [11.41, 2.54, 17.96], [15.36, 4.97, 18.51], [11.27, 5.58, 18.88], [13.63, 2.61, 19.2], [13.51, 6.85, 19.49], [9.7, 2.72, 20.22], [16.37, 6.99, 20.42], [11.89, 3.9, 20.72], [14.66, 4.72, 21.0], [18.55, 7.23, 21.7], [11.42, 1.56, 22.1], [16.83, 5.01, 22.28], [13.59, 2.69, 22.7], [12.92, 5.13, 23.21], [16.37, 2.85, 23.58], [15.1, 6.25, 23.8], [17.88, 7.12, 24.18], [11.82, 3.1, 24.86], [14.63, 3.92, 25.21], [13.35, 7.39, 25.43], [16.82, 5.08, 25.77], [16.12, 7.5, 26.35], [12.88, 5.22, 26.67], [15.08, 2.13, 26.99], [11.14, 2.98, 27.37], [15.1, 5.28, 27.9], [16.93, 3.58, 1.22], [20.15, 5.9, 1.57], [21.46, 2.43, 1.82], [18.68, 1.62, 2.14], [17.94, 5.58, 2.78], [21.9, 4.74, 3.16], [16.48, 1.32, 3.41], [19.72, 3.62, 3.81], [20.38, 1.17, 4.29], [16.91, 3.48, 4.7], [21.42, 6.56, 4.88], [18.6, 5.78, 5.28], [21.46, 3.16, 5.94], [18.66, 2.32, 6.31], [23.16, 5.44, 6.53], [16.48, 1.21, 6.95], [20.35, 5.29, 7.39], [20.4, 1.07, 7.84], [18.18, 4.16, 8.03], [22.09, 3.36, 8.41], [18.22, 0.75, 9.08], [18.65, 6.44, 9.45], [19.92, 3.04, 9.66], [23.19, 5.32, 10.05], [17.12, 2.88, 10.52], [20.37, 5.19, 10.98], [21.66, 1.76, 11.21], [18.86, 0.96, 11.57], [18.19, 4.92, 12.23], [22.1, 4.09, 12.56], [16.66, 0.65, 12.78], [19.9, 2.95, 13.19], [20.6, 0.53, 13.81], [17.1, 2.86, 14.07], [21.7, 5.77, 14.42], [18.85, 5.26, 14.73], [18.78, 1.93, 15.64], [21.55, 2.75, 15.41], [23.55, 4.63, 16.04], [20.22, 6.93, 16.24], [23.28, 6.91, 17.03], [19.96, 4.6, 17.26], [22.13, 1.95, 17.69], [18.07, 2.76, 17.95], [22.08, 4.94, 18.53], [18.16, 5.72, 18.85], [20.33, 2.74, 19.28], [20.32, 6.88, 19.52], [16.43, 2.74, 20.12], [23.11, 6.98, 20.44], [18.59, 3.94, 20.68], [21.4, 4.78, 21.04], [25.29, 7.25, 21.7], [18.13, 1.59, 22.07], [23.59, 5.0, 22.28], [20.3, 2.72, 22.69], [19.64, 5.13, 23.22], [23.11, 2.85, 23.58], [21.84, 6.25, 23.81], [24.62, 7.13, 24.18], [18.54, 3.11, 24.84], [21.36, 3.92, 25.21], [20.07, 7.39, 25.44], [23.55, 5.08, 25.77], [22.86, 7.51, 26.35], [19.61, 5.21, 26.68], [21.81, 2.13, 26.98], [17.87, 2.98, 27.36], [21.83, 5.28, 27.9], [4.77, 5.14, 0.73], [8.28, 4.44, 1.14], [3.26, 1.54, 1.25], [6.42, 5.66, 3.71], [8.21, 2.71, 3.99], [4.97, 2.06, 4.16], [3.22, 5.67, 4.41], [3.2, 3.24, 6.87], [4.96, 0.32, 7.14], [4.94, 6.18, 7.32], [6.7, 3.26, 7.57], [6.68, 0.83, 10.04], [4.94, 4.44, 10.29], [8.43, 3.78, 10.49], [3.45, 0.84, 10.75], [6.71, 4.99, 13.17], [8.4, 2.08, 13.41], [5.18, 1.39, 13.66], [3.46, 4.91, 13.84], [3.4, 2.38, 16.3], [5.01, 5.97, 16.54], [6.74, 2.49, 16.94], [6.68, 4.82, 19.34], [8.39, 1.24, 19.67], [4.86, 1.9, 19.81], [9.9, 4.74, 20.3], [9.87, 7.23, 22.56], [4.89, 3.58, 22.8], [8.12, 4.25, 23.02], [6.39, 7.19, 23.25], [9.87, 3.04, 25.74], [8.13, 5.96, 25.94], [11.37, 6.64, 26.13], [6.37, 3.02, 26.38], [11.5, 5.14, 0.73], [15.01, 4.44, 1.14], [9.99, 1.54, 1.25], [13.14, 5.66, 3.71], [14.94, 2.71, 3.99], [11.7, 2.06, 4.16], [9.95, 5.67, 4.41], [9.93, 3.24, 6.88], [11.7, 0.32, 7.14], [11.67, 6.18, 7.33], [13.43, 3.26, 7.58], [13.43, 0.84, 10.04], [11.66, 4.45, 10.31], [15.15, 3.76, 10.52], [10.19, 0.84, 10.72], [13.37, 4.94, 13.19], [15.18, 2.01, 13.59], [11.92, 1.4, 13.63], [10.24, 5.0, 14.01], [10.18, 2.49, 16.3], [14.89, 5.52, 16.48], [13.48, 2.48, 16.98], [13.35, 4.82, 19.34], [15.14, 1.2, 19.65], [11.65, 1.89, 19.86], [16.6, 4.78, 20.06], [16.59, 7.18, 22.54], [11.64, 3.57, 22.85], [14.87, 4.26, 22.95], [13.08, 7.18, 23.22], [16.6, 3.05, 25.72], [14.85, 5.95, 25.93], [18.1, 6.63, 26.13], [13.12, 3.03, 26.39], [18.23, 5.14, 0.73], [21.74, 4.44, 1.13], [16.72, 1.54, 1.25], [19.87, 5.66, 3.71], [21.67, 2.71, 3.98], [18.42, 2.06, 4.16], [16.68, 5.67, 4.41], [16.65, 3.24, 6.89], [18.42, 0.32, 7.14], [18.4, 6.18, 7.32], [20.16, 3.26, 7.56], [20.13, 0.84, 10.04], [18.4, 4.45, 10.28], [21.88, 3.78, 10.46], [16.91, 0.86, 10.72], [20.12, 4.97, 13.18], [21.81, 2.08, 13.43], [18.6, 1.32, 13.68], [16.93, 4.96, 13.85], [16.87, 2.54, 16.29], [21.79, 5.65, 16.6], [18.39, 6.05, 16.71], [20.18, 2.47, 17.0], [20.1, 4.82, 19.44], [21.78, 1.2, 19.55], [18.39, 1.89, 19.75], [23.36, 4.78, 20.09], [23.34, 7.18, 22.55], [18.33, 3.6, 22.79], [21.6, 4.26, 22.98], [19.83, 7.17, 23.26], [23.33, 3.04, 25.72], [21.59, 5.95, 25.94], [24.83, 6.63, 26.13], [19.83, 3.03, 26.38], [9.91, 5.56, 17.58]], "top_of_the_easiest_route_A": [[1.64, 0.7, 0.04], [6.51, 3.79, 0.26], [9.49, 5.94, 0.46], [11.15, 6.3, 28.29], [6.61, 3.23, 28.53], [6.54, 7.48, 28.91], [9.45, 7.44, 29.64], [9.53, 3.21, 29.77], [4.9, 4.57, 30.09], [7.65, 5.57, 30.31], [7.56, 2.6, 31.12], [8.37, 0.7, 0.04], [13.23, 3.79, 0.26], [16.22, 5.94, 0.46], [17.88, 6.3, 28.29], [13.34, 3.23, 28.53], [13.27, 7.48, 28.91], [16.18, 7.44, 29.64], [16.26, 3.21, 29.77], [11.63, 4.57, 30.09], [14.38, 5.57, 30.31], [14.29, 2.6, 31.12], [15.1, 0.7, 0.04], [19.96, 3.79, 0.26], [22.94, 5.94, 0.46], [24.6, 6.3, 28.29], [20.07, 3.23, 28.53], [20.0, 7.48, 28.91], [22.9, 7.44, 29.64], [22.98, 3.21, 29.77], [18.35, 4.57, 30.09], [21.11, 5.57, 30.31], [21.02, 2.6, 31.12], [6.44, 1.58, 0.52], [6.33, 5.41, 28.83], [8.05, 1.82, 29.11], [4.75, 2.41, 29.32], [9.6, 5.37, 29.49], [13.17, 1.58, 0.52], [13.06, 5.41, 28.83], [14.78, 1.82, 29.11], [11.48, 2.41, 29.32], [16.33, 5.37, 29.49], [19.9, 1.58, 0.52], [19.79, 5.41, 28.83], [21.51, 1.82, 29.11], [18.21, 2.41, 29.32], [23.06, 5.37, 29.49], [3.48, 3.58, 1.22], [6.7, 5.9, 1.58], [8.01, 2.42, 1.83], [5.22, 1.63, 2.15], [4.49, 5.56, 2.79], [8.44, 4.73, 3.18], [3.02, 1.32, 3.42], [6.27, 3.61, 3.84], [6.92, 1.16, 4.3], [3.47, 3.47, 4.73], [7.97, 6.55, 4.9], [5.15, 5.78, 5.3], [8.01, 3.12, 5.97], [5.22, 2.31, 6.34], [9.71, 5.43, 6.56], [3.03, 1.19, 6.98], [6.91, 5.27, 7.41], [6.97, 1.04, 7.88], [4.74, 4.15, 8.08], [8.65, 3.34, 8.44], [4.76, 0.72, 9.11], [5.21, 6.43, 9.5], [6.48, 3.01, 9.71], [9.75, 5.3, 10.08], [3.71, 2.86, 10.62], [6.94, 5.16, 11.0], [8.26, 1.72, 11.2], [5.4, 0.85, 11.58], [4.77, 4.94, 12.33], [8.68, 4.06, 12.59], [3.23, 0.65, 12.88], [6.49, 2.86, 13.05], [7.2, 0.45, 13.63], [3.75, 2.81, 14.26], [8.27, 5.82, 14.4], [5.56, 4.62, 14.83], [5.76, 1.36, 15.53], [8.19, 2.89, 15.33], [10.06, 4.62, 16.04], [6.63, 6.9, 16.21], [9.55, 6.91, 16.98], [6.36, 4.71, 17.3], [8.56, 1.41, 17.51], [4.28, 3.29, 18.24], [8.57, 4.84, 18.49], [4.7, 5.81, 18.9], [6.88, 2.75, 19.33], [6.85, 6.91, 19.45], [2.86, 2.74, 20.28], [9.62, 7.0, 20.4], [5.12, 3.95, 20.72], [7.93, 4.81, 21.03], [11.79, 7.16, 21.7], [4.67, 1.56, 22.05], [10.1, 4.98, 22.26], [6.84, 2.7, 22.67], [6.18, 5.13, 23.22], [9.64, 2.83, 23.56], [8.36, 6.25, 23.8], [11.14, 7.13, 24.17], [5.08, 3.11, 24.84], [7.9, 3.92, 25.2], [6.61, 7.39, 25.43], [10.09, 5.08, 25.77], [9.39, 7.5, 26.35], [6.15, 5.21, 26.68], [8.35, 2.12, 26.98], [4.41, 2.98, 27.36], [8.37, 5.28, 27.9], [10.2, 3.58, 1.22], [13.43, 5.9, 1.58], [14.74, 2.42, 1.82], [11.95, 1.62, 2.14], [11.22, 5.57, 2.79], [15.17, 4.73, 3.18], [9.75, 1.32, 3.42], [13.0, 3.61, 3.84], [13.66, 1.16, 4.3], [10.2, 3.47, 4.72], [14.7, 6.55, 4.9], [11.88, 5.77, 5.29], [14.74, 3.12, 5.97], [11.95, 2.3, 6.34], [16.44, 5.43, 6.56], [9.77, 1.19, 7.0], [13.64, 5.27, 7.4], [13.69, 1.04, 7.88], [11.47, 4.14, 8.06], [15.39, 3.35, 8.45], [11.51, 0.69, 9.13], [11.93, 6.42, 9.47], [13.21, 3.01, 9.7], [16.5, 5.3, 10.11], [10.42, 2.85, 10.57], [13.64, 5.17, 11.01], [14.96, 1.74, 11.24], [12.16, 0.93, 11.61], [11.44, 4.94, 12.24], [15.42, 4.06, 12.58], [10.0, 0.56, 12.89], [13.21, 2.92, 13.17], [13.95, 0.5, 13.78], [10.38, 2.76, 14.07], [14.93, 5.77, 14.36], [12.1, 5.08, 14.73], [12.15, 2.02, 15.6], [14.88, 2.76, 15.47], [16.74, 5.06, 16.11], [13.23, 6.98, 16.08], [15.49, 7.69, 17.87], [13.22, 4.67, 17.24], [15.18, 1.48, 17.57], [11.19, 2.93, 17.93], [15.3, 5.01, 18.5], [11.38, 5.67, 18.88], [13.62, 2.75, 19.18], [13.5, 6.89, 19.51], [9.64, 2.73, 20.08], [16.36, 6.98, 20.42], [11.84, 3.88, 20.65], [14.62, 4.79, 21.03], [18.53, 7.24, 21.65], [11.39, 1.55, 22.04], [16.81, 5.0, 22.28], [13.58, 2.69, 22.66], [12.9, 5.11, 23.21], [16.37, 2.84, 23.58], [15.08, 6.25, 23.8], [17.87, 7.12, 24.15], [11.81, 3.1, 24.82], [14.62, 3.92, 25.2], [13.33, 7.39, 25.42], [16.82, 5.08, 25.76], [16.12, 7.5, 26.34], [12.88, 5.21, 26.68], [15.08, 2.12, 26.98], [11.14, 2.97, 27.36], [15.1, 5.28, 27.9], [16.93, 3.58, 1.22], [20.16, 5.9, 1.58], [21.46, 2.42, 1.83], [18.68, 1.62, 2.15], [17.95, 5.56, 2.79], [21.9, 4.73, 3.18], [16.48, 1.32, 3.42], [19.73, 3.61, 3.85], [20.39, 1.16, 4.3], [16.93, 3.47, 4.72], [21.43, 6.54, 4.9], [18.61, 5.78, 5.3], [21.47, 3.13, 5.99], [18.68, 2.3, 6.34], [23.17, 5.43, 6.56], [16.49, 1.19, 6.99], [20.37, 5.26, 7.4], [20.42, 1.05, 7.88], [18.2, 4.13, 8.06], [22.12, 3.36, 8.49], [18.23, 0.72, 9.13], [18.69, 6.4, 9.5], [19.93, 3.01, 9.72], [23.22, 5.3, 10.17], [17.14, 2.85, 10.58], [20.43, 5.15, 11.07], [21.7, 1.72, 11.21], [18.9, 0.88, 11.62], [18.23, 4.82, 12.3], [22.22, 4.02, 12.7], [16.72, 0.61, 12.9], [19.97, 2.9, 13.12], [20.64, 0.54, 13.98], [17.01, 2.8, 14.15], [21.8, 5.78, 14.48], [18.85, 5.11, 14.78], [18.78, 2.17, 15.56], [21.43, 3.01, 15.43], [23.85, 5.55, 16.2], [20.21, 6.96, 16.06], [22.51, 7.35, 17.87], [19.98, 4.67, 17.27], [21.84, 1.44, 17.65], [18.02, 2.67, 17.93], [22.04, 4.81, 18.49], [18.08, 5.68, 18.81], [20.26, 2.69, 19.17], [20.26, 6.85, 19.43], [16.36, 2.79, 20.11], [23.11, 6.99, 20.44], [18.56, 3.94, 20.68], [21.38, 4.79, 21.0], [25.28, 7.24, 21.69], [18.1, 1.58, 22.05], [23.55, 5.0, 22.27], [20.3, 2.69, 22.63], [19.64, 5.12, 23.19], [23.09, 2.83, 23.57], [21.81, 6.24, 23.79], [24.6, 7.12, 24.17], [18.54, 3.11, 24.83], [21.35, 3.92, 25.19], [20.06, 7.39, 25.42], [23.54, 5.08, 25.77], [22.85, 7.5, 26.34], [19.61, 5.21, 26.67], [21.81, 2.13, 26.98], [17.87, 2.98, 27.36], [21.83, 5.28, 27.9], [4.77, 5.14, 0.73], [8.28, 4.44, 1.14], [3.26, 1.53, 1.25], [6.42, 5.65, 3.72], [8.22, 2.7, 4.0], [4.97, 2.05, 4.18], [3.24, 5.66, 4.43], [3.21, 3.23, 6.92], [4.98, 0.31, 7.16], [4.96, 6.16, 7.35], [6.71, 3.24, 7.6], [6.71, 0.81, 10.07], [4.97, 4.43, 10.37], [8.45, 3.75, 10.49], [3.45, 0.82, 10.76], [6.72, 4.9, 13.23], [8.4, 2.07, 13.47], [5.16, 1.35, 13.62], [3.62, 4.93, 14.06], [8.23, 5.52, 16.56], [5.44, 2.93, 16.71], [6.62, 4.79, 19.47], [8.28, 1.27, 19.56], [4.87, 1.91, 19.73], [9.88, 4.74, 20.05], [9.86, 7.17, 22.53], [4.86, 3.58, 22.79], [8.13, 4.25, 22.97], [6.36, 7.17, 23.25], [9.88, 3.03, 25.71], [8.12, 5.94, 25.93], [11.36, 6.63, 26.12], [6.37, 3.02, 26.38], [11.5, 5.14, 0.73], [15.01, 4.44, 1.14], [9.99, 1.53, 1.25], [13.15, 5.65, 3.72], [14.95, 2.7, 4.0], [11.71, 2.04, 4.17], [9.96, 5.66, 4.42], [9.94, 3.22, 6.89], [11.71, 0.3, 7.17], [11.68, 6.16, 7.34], [13.45, 3.24, 7.59], [13.44, 0.81, 10.07], [11.68, 4.42, 10.31], [15.18, 3.76, 10.5], [10.22, 0.81, 10.78], [13.39, 4.96, 13.21], [15.13, 2.09, 13.45], [11.94, 1.32, 13.68], [10.22, 4.93, 13.89], [10.04, 2.46, 16.32], [14.93, 6.16, 16.64], [11.63, 6.04, 16.74], [13.41, 2.57, 17.01], [13.34, 4.85, 19.42], [15.06, 1.25, 19.7], [11.62, 1.84, 19.65], [16.56, 4.84, 20.06], [16.58, 7.19, 22.52], [11.61, 3.56, 22.76], [14.85, 4.25, 22.97], [13.09, 7.16, 23.22], [16.6, 3.04, 25.72], [14.85, 5.95, 25.93], [18.1, 6.64, 26.11], [13.09, 3.02, 26.37], [18.23, 5.14, 0.73], [21.74, 4.44, 1.14], [16.72, 1.53, 1.25], [19.88, 5.65, 3.72], [21.68, 2.7, 4.01], [18.43, 2.05, 4.18], [16.69, 5.66, 4.43], [16.68, 3.23, 6.9], [18.44, 0.31, 7.17], [18.42, 6.15, 7.36], [20.18, 3.24, 7.61], [20.18, 0.81, 10.07], [18.43, 4.41, 10.36], [21.92, 3.73, 10.58], [16.94, 0.82, 10.78], [20.19, 4.92, 13.29], [21.95, 2.13, 13.7], [18.69, 1.4, 13.67], [16.91, 4.99, 13.92], [16.85, 2.39, 16.31], [21.88, 5.88, 16.75], [18.53, 5.97, 16.72], [20.21, 2.47, 16.96], [20.08, 4.82, 19.45], [21.79, 1.25, 19.66], [18.31, 1.92, 19.83], [23.38, 4.72, 19.99], [23.29, 7.17, 22.53], [18.32, 3.6, 22.8], [21.59, 4.24, 22.94], [19.81, 7.17, 23.19], [23.33, 3.04, 25.71], [21.57, 5.94, 25.92], [24.82, 6.63, 26.12], [19.83, 3.02, 26.38], [5.14, 6.17, 17.07]]}, "notes_on_the_results": {"doubts": ["For Al in place of Hf, with one Hf vacancy, at the boundary: the two grains differ in potential, which draws its charge to one side, and which a real boundary's space charge would partly screen."]}, "run_times": ["search for forms and paths on the learned potential PET-MAD, 2 runs (239 to 359 atoms): 2 to 21,826 s each on 16 vCPUs (AMD EPYC 9755, Intel Xeon).", "r²SCAN relaxations of forms, paths and saddles in the DFT code, 109 runs (239 to 359 atoms): 9 to 283 s each on one H100.", "search for forms and paths on the learned potential PET-MAD, 24 runs (239 to 359 atoms): 2 to 17,161 s each on 8 vCPUs (AMD EPYC, AMD EPYC 9755, Intel Xeon).", "r²SCAN single point, with a search for lower electronic states, in the DFT code, 17 runs (239 to 359 atoms): 27 to 63 s each on one H100.", "HSE06 stresses of the perfect crystal, for its lattice, in the DFT code (12 atoms): 42 s on 16 vCPUs (AMD EPYC).", "HSE06 single point, with a search for lower electronic states, in the DFT code, 5 runs (239 to 359 atoms): 86 to 206 s each on one H100.", "r²SCAN electronic permittivity of the perfect crystal (12 atoms): 29 s on 16 vCPUs (AMD EPYC).", "DD-PBE0 stresses of the perfect crystal, for its lattice, in the DFT code (12 atoms): 34 s on 16 vCPUs (AMD EPYC).", "DD-PBE0 single point, with a search for lower electronic states, in the DFT code, 5 runs (239 to 359 atoms): 98 to 256 s each on one H100.", "PBEsol stresses of the perfect crystal, for its lattice, in the DFT code (12 atoms): 10 s on 16 vCPUs (AMD EPYC).", "PBEsol single point, with a search for lower electronic states, in the DFT code, 6 runs (239 to 360 atoms): 16 to 40 s each on one H100.", "r²SCAN single point, with a search for lower electronic states, in the DFT code (360 atoms): 55 s on one H200.", "HSE06 single point, with a search for lower electronic states, in the DFT code, 2 runs (240 to 360 atoms): 86 to 177 s each on one H200.", "DD-PBE0 single point, with a search for lower electronic states, in the DFT code, 2 runs (240 to 360 atoms): 99 to 208 s each on one H200.", "r²SCAN band edges of the perfect crystal (12 atoms): 5 s on 16 vCPUs (AMD EPYC).", "HSE06 band edges of the perfect crystal (12 atoms): 14 s on 16 vCPUs (AMD EPYC).", "DD-PBE0 band edges of the perfect crystal (12 atoms): 16 s on 16 vCPUs (AMD EPYC).", "PBEsol band edges of the perfect crystal (12 atoms): 4 s on 16 vCPUs (AMD EPYC).", "r²SCAN relaxations of forms, paths and saddles in the DFT code, 42 runs (239 atoms): 134 to 3,706 s each on 16 vCPUs (AMD EPYC 9755, Intel Xeon 6975P-C, Intel Xeon Platinum 8488C).", "PBEsol single point, with a search for lower electronic states, in the DFT code (240 atoms): 21 s on one H200."]}